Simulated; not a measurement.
{"formula": "Ta8VGa2", "space_group": "C2/m", "property": "orbital make-up of the electronic states", "method": {"name": "r²SCAN, with Löwdin's projections of the states", "program": "our DFT code", "known_error": "In our tests on 61 crystals, our DFT code and VASP agreed within 0.05 eV on a centre and 1 point on a share nine times in ten, but another choice of orbitals often changes a share by 10 to 60% of itself, and typically moves a centre by 0.1 eV, or by 0.3 for an early metal's d and 0.7 for a metal's p."}, "notes": ["Our DFT code projects the states on free atoms' orbitals, made orthogonal by Löwdin's method, and our own script averages over energy, so counts and shares are approximate.", "A shell's centre is the mean energy of the middle 80% of its filled states, over all its element's atoms, and its marks are the means around their 10% and 90% points. Its count includes its share of the bonds, so a formally empty shell has one too.", "Energies are from the Fermi level, and states are counted down to −17 eV. A shell may have gaps between its marks, so its centre is a mean and needn't be a level. Weight in a distant band can pull a mark far out, and the centre too.", "Densities of states are of both spins, and are converged to about 5%, except beside narrow peaks and in dips. Those at the Fermi level are averaged over about 0.1 eV, so beside a steep edge they take in its tail.", "The rest of the states lies in shells that aren't named, such as most elements' outer s, or in no orbital, as between the atoms. Most metals' empty p shells aren't projected on, so their neighbours' counts and shares take in part of that weight.", "These states are calculated without spin–orbit coupling, which would split Ta 5d."], "values": {"filled_shells": {"Ta 5d": {"electrons_per_atom": 4.0, "centre_eV": -1.97, "lower_mark_eV": -4.3, "upper_mark_eV": -0.5}, "V 3d": {"electrons_per_atom": 3.9, "centre_eV": -1.32, "lower_mark_eV": -3.2, "upper_mark_eV": -0.4}, "Ga 4s": {"electrons_per_atom": 1.1, "centre_eV": -7.29, "lower_mark_eV": -8.9, "upper_mark_eV": -3.3}, "Ga 4p": {"electrons_per_atom": 2.6, "centre_eV": -3.04, "lower_mark_eV": -5.8, "upper_mark_eV": -0.7}}, "states_at_the_fermi_level_per_eV_per_atom": 0.8, "mean_states_per_eV_per_atom_in_ranges_from_the_fermi_level": {"−1.5 to 0 eV": 1.13, "−0.3 to 0 eV": 0.77, "0 to 0.3 eV": 0.72, "0 to 1.5 eV": 0.62}, "shares_at_the_fermi_level_percent": {"Ta 5d": 71, "V 3d": 11, "Ga 4p": 8, "Ga 4s": 1, "the rest": 9}, "states_at_the_fermi_level_per_eV_per_atom_of_its_element": {"Ta 5d": 0.78, "V 3d": 0.96, "Ga 4s": 0.054, "Ga 4p": 0.34}}, "structure": {"cell": {"a": 13.326, "b": 4.644, "c": 7.175, "beta": 122.13}, "sites": [["Ta", "4i", 0.0953, 0, 0.4387], ["Ta", "4i", 0.1754, 0, 0.8938], ["Ta", "4i", 0.3635, 0, 0.8114], ["Ta", "4i", 0.4587, 0, 0.2717], ["V", "2a", 0, 0, 0], ["Ga", "4i", 0.2775, 0, 0.3422]], "relaxed_in": "r²SCAN", "starting_structure": "a calculated one from the Alexandria database"}, "ground_state": {"method": "r²SCAN", "program": "our DFT code", "energy_above_hull_meV_per_atom": 102, "magnetic_order": "none"}, "notes_on_the_results": {"notes": ["Within 1.5 eV of the Fermi level the density of states, per eV and atom and averaged over about 0.1 eV, is highest (1.34) at −0.65 eV. It stays above half of that from −2.53 to +0.28 eV, which reaches beyond those 1.5 eV. Within 1.5 eV of the Fermi level it is lowest (0.50) at +0.55 eV."]}, "run_times": {"this_property": ["Our DFT code, r²SCAN single point with density of states (11 atoms, 9×9×9 k-mesh, 17×17×17 k-mesh for the density of states): 3.3 min on 16 vCPUs (Intel Xeon)."]}}